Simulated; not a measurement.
{"subject": "A step of wet etching: the Si–H bond of Si(OH)–H on an edge of a ten-atom cage cut from silicon and capped with H, as on a (100) face, attacked in water by HF with H₃O⁺, with 3 further water molecules", "context": "The cluster is a free molecule that stands for one site of silicon, with no lattice to hold it. The etchant is met in acidified HF. Clusters and etchants are crossed systematically, so this needn't be a workable etch, and one step's rate isn't a film's etch rate.", "cluster_smiles": "O[Si:1]1([H:2])[SiH]2[SiH2][SiH]3[SiH2][SiH]([SiH2]2)[SiH2][SiH]1[SiH2]3", "etchant_smiles": "[FH:3].[OH3+]", "numbered_atoms": "1 is the centre, 2 leaves it, and 3 or an atom like it attacks. Protons on N, O, S and halogens are free to move, so the names are of the starting forms.", "total_charge": 1, "method": {"search": "A learned potential (OrbMol-v2), with a correction for the solvent that we fitted to DFT, searched at random for the complexes, intermediates and saddles, with protons passing directly or by way of the other molecules. It kept only paths on which the named etchant breaks the named bond, though a water may bind the centre too, and which leave the cluster's other bonds whole. So an attack by another of the molecules, on another bond or on a capping group may be faster. Most of that search ran on a quicker network that we taught to copy the potential, which then refined the lowest. All structures are closed shells, so no path by way of radicals, or of the solid's own electrons and holes, was searched.", "structures_and_vibrations": "B3LYP-D4 in PySCF, in a C-PCM continuum of water with SMD's radii (but at least 2 Å for metals), then converged the lowest candidates, followed each saddle downhill to both its ends by relaxations in short steps, and gave the vibrations, by differences of its forces. Its basis is def2-SVP on H to F, and def2-TZVP on heavier atoms without the main groups' f functions, with diffuse functions on N, chalcogens and halogens. Every structure, vibration and energy here is from DFT or beyond. ", "energies": "Final energies are single points by PySCF, in the def2-TZVPD basis with density fitting, in SMD's continuum of water at 25 °C, with SMD18's radii for Br and I and at least 2 Å for each metal. Elements past Kr have def2's scalar-relativistic core potentials, and there is no other relativity, no spin–orbit coupling and no counterpoise correction. The second continuum is C-PCM, with 1.2 times the van der Waals radii (1.32 Å for H, and at least 2.4 Å for metals) and no surface tensions. The values in a vacuum are on the same structures. There most ions with two or more negative charges don't bind their last electrons, which only the basis holds in. CCSD(T) is a composite estimate of its basis limit in a vacuum, with ωB97M-V's solvation energy added: Hartree–Fock in quadruple zeta, MP2's correlation extrapolated from triple and quadruple zeta (both by PySCF), and Psi4's DLPNO-CCSD(T) less its local MP2 in triple zeta, with its normal cut-offs, but for a tight one on pairs and looser ones on triples. The bases are jun-cc-pV(n+d)Z for H, B to F and Al to Cl, cc-pwCVnZ for the d block, and aug-cc-pwCVnZ less its highest diffuse shell for the heavier p block, with core potentials from Cu on. The d block's outer cores and the heavier p block's d shells are correlated, and other cores are frozen. On 14 small reactions of ours, the local approximation was 0.014 eV (0.6% of their mean size) from canonical CCSD(T) on average, and at most 0.04 eV (3%), and bound every complex a little too weakly.", "charges_and_bond_orders": "Charges, Wiberg's bond orders (both in intrinsic atomic orbitals) and frontier levels are ωB97M-V's in SMD. Atoms are numbered by their lines in that point's own structure, and angles are in degrees.", "free_energies": "A free energy adds to each method's energy the zero-point and thermal terms of a rigid rotor and harmonic oscillator, with Grimme's free-rotor entropy for soft modes, at 1 mol/L. Each state is the lowest arrangement that was found for it, with no symmetry number or entropy of conformers, so values are for one bond. Changes of conformer and of hydrogen bonds, the moves of protons away from an intermediate's centre or within the reactants' and products' complexes, and a metal's uptake of water are all taken to be fast.", "barriers_and_rates": "The barrier is the largest rise in free energy along the path, from the separate reactants, their complex, or any intermediate that is reached before that rise's top. B3LYP-D4, with estimated thermal terms, judges which minima off the path are so reached. But where such a minimum seemed deep enough to raise the barrier, and its way in lay within about 30 kJ/mol of that top, ωB97M-V at 25 °C settles it for all methods. Every method's barrier is along the path that is lowest by ωB97M-V, which needn't be its own lowest. Rates are Eyring's, with no tunnelling or recrossing. The continuum is that of pure water at 25 °C at every temperature, which is a rough stand-in for a hot or concentrated bath, and its own entropy is counted in the energy. Bringing molecules together costs a gas's entropy here, so a barrier from the separate reactants probably grows too fast with temperature, by roughly 15 kJ/mol in 100 K, and these rates give no reliable activation energy."}, "known_errors": "These calculations missed their check against measurements, in every method. On 31 measured rates of molecules in water, ωB97M-V's barriers are 13 kJ/mol (17%) off on average, which is over a hundredfold in rate. It orders 49 of 53 clearly different pairs of molecules' rates rightly, but its differences are about as far off as the measured ones are large. Against 19 etch rates of Si, Ge and their compounds, each taken as one site's barrier, it's 27 kJ/mol (30%) off, and orders only 16 of 21 clear pairs rightly, so it doesn't predict selectivities. Its 22 activation energies are 30 kJ/mol (51%) too low on average. No molecule tested an oxidation, fluoride's attack on Si, or any bond of Si or Ge but Si–O, and nothing tested HfO₂, ZrO₂, a low-k film or any III–V compound but AlN. For Si–Si and Si–H bonds, ωB97M-V's barriers are 4 kJ/mol (5%) off on average against five etch rates of silicon, in baths with no oxidant. In our own tests, three new searches in place of the one, with an earlier and less thorough way of following them up, moved 102 barriers by 4 kJ/mol (6%) on average, 13 of them by over 10, and by at most 26. Converging and vibrating the structures again in a triple-zeta basis on every atom moved 21 smaller cases' barriers by 1.2 kJ/mol (1.4%) on average, and by at most 4. The forces leave out the grid's response. Adding it, on a finer grid, moved 34 structures' free energies by 0.3 kJ/mol on average (0.4% of a typical barrier), and by at most 3.", "separate_reactants": {"about": "The zero of every level is the cluster alone at 1 mol/L, and the etchant together with its waters at 1 mol/L, each in the continuum. That leaves out the coming together of HF and H₃O⁺ from a dilute bath, whose free energy is +21 kJ/mol by ωB97M-V at 1 mol/L, from three waters round each.", "cluster": {"centre": "Si2", "centre's_charge": 0.74, "centre's_neighbours": [{"atoms": "Si2–H13", "group": "H, which leaves", "length_ang": 1.492, "bond_order": 0.9, "charge": -0.15}, {"atoms": "Si2–O1", "group": "OH", "length_ang": 1.675, "bond_order": 0.75, "charge": -0.9, "hydrogen_bonds_accepted": 0, "angle_from_the_leaving_atom": 110}, {"atoms": "Si2–Si3", "group": "SiH(Si)(Si)", "length_ang": 2.344, "bond_order": 0.97, "charge": 0.01, "angle_from_the_leaving_atom": 110}, {"atoms": "Si2–Si10", "group": "SiH(Si)(Si)", "length_ang": 2.351, "bond_order": 0.94, "charge": -0.02, "angle_from_the_leaving_atom": 109}], "highest_filled_eV": -9.195, "lowest_empty_eV": 0.374}, "etchant_with_its_waters": {"molecules": "HF + H₃O⁺ + 3 H₂O", "highest_filled_eV": -12.274, "imaginary_modes_counted_as_real_per_cm": ["30i"]}}, "mechanism": "associative: the centre takes a new group, and the bond breaks afterwards", "lowest_path_found": [{"point": "the reactants' complex", "molecules": "Si₁₀H₁₆O + HF + H₃O⁺ + 3 H₂O", "free_energy_at_25_C_kJ_per_mol": {"ωB97M-V": 19.4, "PBE0-D3(BJ)": 13.0, "r²SCAN-D4": 19.6, "LC-ωPBE-D3(BJ)": 17.5, "ωB97M-V in C-PCM": 25.0}, "energy_without_thermal_terms_by_ωB97M-V_kJ_per_mol": -42.5, "centre": "Si2", "centre's_charge": 0.71, "centre's_neighbours": [{"atoms": "Si2–H3", "group": "H, which leaves", "length_ang": 1.486, "bond_order": 0.93, "charge": -0.12}, {"atoms": "Si2–O1", "group": "OH", "length_ang": 1.683, "bond_order": 0.72, "charge": -0.85, "hydrogen_bonds_accepted": 1, "angle_from_the_leaving_atom": 104}, {"atoms": "Si2–Si4", "group": "SiH(Si)(Si)", "length_ang": 2.349, "bond_order": 0.96, "charge": 0.0, "angle_from_the_leaving_atom": 110}, {"atoms": "Si2–Si11", "group": "SiH(Si)(Si)", "length_ang": 2.35, "bond_order": 0.95, "charge": -0.02, "angle_from_the_leaving_atom": 109}]}, {"point": "saddle 1", "what": "Between the two ends of its descents, Si2–F13 forms and H33 moves from F13 to O17.", "unstable_mode_per_cm": "174i", "that_mode_mostly_changes": ["Si2–F13", "O17–H33", "F13–H33"], "free_energy_at_25_C_kJ_per_mol": {"ωB97M-V": 35.2, "PBE0-D3(BJ)": 45.7, "r²SCAN-D4": 48.2, "LC-ωPBE-D3(BJ)": 35.6, "ωB97M-V in C-PCM": 41.8}, "energy_without_thermal_terms_by_ωB97M-V_kJ_per_mol": -18.6, "centre": "Si2", "centre's_charge": 0.65, "centre's_neighbours": [{"atoms": "Si2–H3", "group": "H, which leaves", "length_ang": 1.475, "bond_order": 0.93, "charge": -0.12}, {"atoms": "Si2–O1", "group": "OH₂", "length_ang": 1.822, "bond_order": 0.51, "charge": -0.72, "hydrogen_bonds_accepted": 0, "angle_from_the_leaving_atom": 98}, {"atoms": "Si2–Si4", "group": "SiH(Si)(Si)", "length_ang": 2.347, "bond_order": 0.98, "charge": 0.03, "angle_from_the_leaving_atom": 121}, {"atoms": "Si2–Si11", "group": "SiH(Si)(Si)", "length_ang": 2.345, "bond_order": 0.97, "charge": 0.04, "angle_from_the_leaving_atom": 121}, {"atoms": "Si2–F13", "group": "F", "length_ang": 2.291, "bond_order": 0.17, "charge": -0.57, "hydrogen_bonds_accepted": 1, "angle_from_the_leaving_atom": 78}], "other_changing_bonds": [{"atoms": "F13–H33", "length_ang": 1.145, "bond_order": 0.4}, {"atoms": "O17–H33", "length_ang": 1.201, "bond_order": 0.42}]}, {"point": "intermediate 1", "what": "an adduct", "molecules": "Si₁₀H₁₇OF + H₃O⁺ + 3 H₂O", "free_energy_at_25_C_kJ_per_mol": {"ωB97M-V": 34.5, "PBE0-D3(BJ)": 48.7, "r²SCAN-D4": 51.7, "LC-ωPBE-D3(BJ)": 41.4, "ωB97M-V in C-PCM": 47.3}, "energy_without_thermal_terms_by_ωB97M-V_kJ_per_mol": -39.2, "centre": "Si2", "centre's_charge": 0.71, "centre's_neighbours": [{"atoms": "Si2–H3", "group": "H, which leaves", "length_ang": 1.476, "bond_order": 0.93, "charge": -0.12}, {"atoms": "Si2–O1", "group": "OH₂", "length_ang": 2.248, "bond_order": 0.24, "charge": -0.73, "hydrogen_bonds_accepted": 0, "angle_from_the_leaving_atom": 81}, {"atoms": "Si2–Si4", "group": "SiH(Si)(Si)", "length_ang": 2.353, "bond_order": 0.96, "charge": 0.01, "angle_from_the_leaving_atom": 123}, {"atoms": "Si2–Si11", "group": "SiH(Si)(Si)", "length_ang": 2.349, "bond_order": 0.96, "charge": 0.03, "angle_from_the_leaving_atom": 122}, {"atoms": "Si2–F13", "group": "F", "length_ang": 1.761, "bond_order": 0.44, "charge": -0.59, "hydrogen_bonds_accepted": 1, "angle_from_the_leaving_atom": 94}]}, {"point": "saddle 2", "what": "Between the two ends of its descents, Si2–H3 breaks, H34 moves from O1 to O15 and H42 moves from O16 to H3.", "unstable_mode_per_cm": "820i", "that_mode_mostly_changes": ["O16–H42", "H3–H42"], "free_energy_at_25_C_kJ_per_mol": {"ωB97M-V": 73.0, "PBE0-D3(BJ)": 70.1, "r²SCAN-D4": 61.9, "LC-ωPBE-D3(BJ)": 75.7, "ωB97M-V in C-PCM": 87.6}, "energy_without_thermal_terms_by_ωB97M-V_kJ_per_mol": 18.1, "centre": "Si2", "centre's_charge": 1.02, "centre's_neighbours": [{"atoms": "Si2–H3", "group": "H, which leaves", "length_ang": 1.793, "bond_order": 0.37, "charge": -0.29}, {"atoms": "Si2–O1", "group": "OH", "length_ang": 1.715, "bond_order": 0.66, "charge": -0.81, "hydrogen_bonds_accepted": 1, "angle_from_the_leaving_atom": 83}, {"atoms": "Si2–Si4", "group": "SiH(Si)(Si)", "length_ang": 2.348, "bond_order": 0.91, "charge": -0.01, "angle_from_the_leaving_atom": 87}, {"atoms": "Si2–Si11", "group": "SiH(Si)(Si)", "length_ang": 2.347, "bond_order": 0.92, "charge": 0.01, "angle_from_the_leaving_atom": 85}, {"atoms": "Si2–F13", "group": "F", "length_ang": 1.712, "bond_order": 0.48, "charge": -0.64, "hydrogen_bonds_accepted": 0, "angle_from_the_leaving_atom": 175}], "other_changing_bonds": [{"atoms": "O1–H34", "length_ang": 1.442, "bond_order": 0.23}, {"atoms": "H3–H42", "length_ang": 1.023, "bond_order": 0.37}, {"atoms": "O15–H34", "length_ang": 1.056, "bond_order": 0.6}, {"atoms": "O16–H42", "length_ang": 1.207, "bond_order": 0.44}]}, {"point": "the products' complex", "molecules": "Si₁₀H₁₅OF + H₃O⁺ + H₂ + 3 H₂O", "free_energy_at_25_C_kJ_per_mol": {"ωB97M-V": -71.9, "PBE0-D3(BJ)": -63.9, "r²SCAN-D4": -69.3, "LC-ωPBE-D3(BJ)": -66.4, "ωB97M-V in C-PCM": -70.1}, "energy_without_thermal_terms_by_ωB97M-V_kJ_per_mol": -117.2, "centre": "Si2", "centre's_charge": 1.16, "centre's_neighbours": [{"atoms": "Si2–H3", "group": "H₂, which leaves", "length_ang": 6.053, "bond_order": 0, "charge": -0.0}, {"atoms": "Si2–O1", "group": "OH", "length_ang": 1.647, "bond_order": 0.79, "charge": -0.87, "hydrogen_bonds_accepted": 1}, {"atoms": "Si2–Si4", "group": "SiH(Si)(Si)", "length_ang": 2.352, "bond_order": 0.92, "charge": -0.05}, {"atoms": "Si2–Si11", "group": "SiH(Si)(Si)", "length_ang": 2.347, "bond_order": 0.93, "charge": -0.03}, {"atoms": "Si2–F13", "group": "F", "length_ang": 1.642, "bond_order": 0.6, "charge": -0.59, "hydrogen_bonds_accepted": 0}], "imaginary_modes_counted_as_real_per_cm": ["20i", "15i"]}], "barrier": {"at_25_C_kJ_per_mol": {"ωB97M-V": 73.0, "PBE0-D3(BJ)": 70.1, "r²SCAN-D4": 61.9, "LC-ωPBE-D3(BJ)": 75.7, "ωB97M-V in C-PCM": 87.6}, "range_over_the_methods_kJ_per_mol": 25.7, "that_range_as_percent_of_ωB97M-V's_barrier": 35, "by_ωB97M-V_it_runs": "from the separate reactants to saddle 2", "its_parts_by_ωB97M-V_kJ_per_mol": {"energy_in_a_vacuum": 22.8, "the_continuum": -4.7, "zero_point_energy": -0.2, "thermal_enthalpy": 2.3, "minus_T_times_entropy": 52.7}, "the_same_rise_by_the_structures'_B3LYP-D4_kJ_per_mol": 92.6}, "rates": [{"celsius": 25, "barrier_by_ωB97M-V_kJ_per_mol": 73.0, "log10_of_the_rate_per_second_with_1_mol_per_L_of_etchant_with_its_parts_together": {"ωB97M-V": 0.0, "PBE0-D3(BJ)": 0.5, "r²SCAN-D4": 1.9, "LC-ωPBE-D3(BJ)": -0.5, "ωB97M-V in C-PCM": -2.6}}, {"celsius": 80, "barrier_by_ωB97M-V_kJ_per_mol": 83.2, "log10_of_the_rate_per_second_with_1_mol_per_L_of_etchant_with_its_parts_together": {"ωB97M-V": 0.6, "PBE0-D3(BJ)": 1.0, "r²SCAN-D4": 2.2, "LC-ωPBE-D3(BJ)": 0.2, "ωB97M-V in C-PCM": -1.6}}], "another_path": {"mechanism": "associative: the centre takes a new group, and the bond breaks afterwards", "points": ["the reactants' complex", "saddle 1", "intermediate 1", {"point": "saddle 3", "what": "Between the two ends of its descents, H41 moves from O1 to O17.", "unstable_mode_per_cm": "298i", "that_mode_mostly_changes": ["O17–H41", "O1–H41"], "free_energy_at_25_C_kJ_per_mol": {"ωB97M-V": 58.5, "PBE0-D3(BJ)": 61.0, "r²SCAN-D4": 59.0, "LC-ωPBE-D3(BJ)": 65.3, "ωB97M-V in C-PCM": 70.8}, "energy_without_thermal_terms_by_ωB97M-V_kJ_per_mol": -3.6, "note": "By ωB97M-V, with the thermal terms, it lies under a neighbouring minimum, and so is no barrier from that side.", "centre": "Si2", "centre's_charge": 0.91, "centre's_neighbours": [{"atoms": "Si2–H3", "group": "H, which leaves", "length_ang": 1.491, "bond_order": 0.88, "charge": -0.17}, {"atoms": "Si2–O1", "group": "OH₂", "length_ang": 1.774, "bond_order": 0.57, "charge": -0.73, "hydrogen_bonds_accepted": 0, "angle_from_the_leaving_atom": 120}, {"atoms": "Si2–Si4", "group": "SiH(Si)(Si)", "length_ang": 2.46, "bond_order": 0.81, "charge": -0.12, "angle_from_the_leaving_atom": 91}, {"atoms": "Si2–Si11", "group": "SiH(Si)(Si)", "length_ang": 2.36, "bond_order": 0.92, "charge": -0.03, "angle_from_the_leaving_atom": 121}, {"atoms": "Si2–F13", "group": "F", "length_ang": 1.824, "bond_order": 0.35, "charge": -0.62, "hydrogen_bonds_accepted": 1, "angle_from_the_leaving_atom": 87}], "other_changing_bonds": [{"atoms": "O1–H41", "length_ang": 1.168, "bond_order": 0.45}, {"atoms": "O17–H41", "length_ang": 1.247, "bond_order": 0.38}]}, {"point": "intermediate 2", "what": "an adduct", "molecules": "Si₁₀H₁₆OF⁻ + 2 H₃O⁺ + 2 H₂O", "free_energy_at_25_C_kJ_per_mol": {"ωB97M-V": 63.0, "PBE0-D3(BJ)": 65.8, "r²SCAN-D4": 64.1, "LC-ωPBE-D3(BJ)": 71.4, "ωB97M-V in C-PCM": 80.4}, "energy_without_thermal_terms_by_ωB97M-V_kJ_per_mol": -5.4, "centre": "Si2", "centre's_charge": 0.93, "centre's_neighbours": [{"atoms": "Si2–H3", "group": "H, which leaves", "length_ang": 1.491, "bond_order": 0.87, "charge": -0.18}, {"atoms": "Si2–O1", "group": "OH", "length_ang": 1.736, "bond_order": 0.62, "charge": -0.8, "hydrogen_bonds_accepted": 1, "angle_from_the_leaving_atom": 120}, {"atoms": "Si2–Si4", "group": "SiH(Si)(Si)", "length_ang": 2.474, "bond_order": 0.79, "charge": -0.13, "angle_from_the_leaving_atom": 91}, {"atoms": "Si2–Si11", "group": "SiH(Si)(Si)", "length_ang": 2.361, "bond_order": 0.92, "charge": -0.03, "angle_from_the_leaving_atom": 120}, {"atoms": "Si2–F13", "group": "F", "length_ang": 1.847, "bond_order": 0.34, "charge": -0.62, "hydrogen_bonds_accepted": 1, "angle_from_the_leaving_atom": 86}]}, {"point": "saddle 4", "what": "Between the two ends of its descents, Si2–H3 breaks and H42 moves from O16 to H3.", "unstable_mode_per_cm": "952i", "that_mode_mostly_changes": ["H3–H42", "O16–H42"], "free_energy_at_25_C_kJ_per_mol": {"ωB97M-V": 76.3, "PBE0-D3(BJ)": 74.4, "r²SCAN-D4": 66.4, "LC-ωPBE-D3(BJ)": 80.1, "ωB97M-V in C-PCM": 95.4}, "energy_without_thermal_terms_by_ωB97M-V_kJ_per_mol": 6.5, "centre": "Si2", "centre's_charge": 0.97, "centre's_neighbours": [{"atoms": "Si2–H3", "group": "H, which leaves", "length_ang": 1.725, "bond_order": 0.43, "charge": -0.28}, {"atoms": "Si2–O1", "group": "OH", "length_ang": 1.716, "bond_order": 0.66, "charge": -0.83, "hydrogen_bonds_accepted": 1, "angle_from_the_leaving_atom": 87}, {"atoms": "Si2–Si4", "group": "SiH(Si)(Si)", "length_ang": 2.359, "bond_order": 0.92, "charge": -0.02, "angle_from_the_leaving_atom": 89}, {"atoms": "Si2–Si11", "group": "SiH(Si)(Si)", "length_ang": 2.347, "bond_order": 0.92, "charge": 0.01, "angle_from_the_leaving_atom": 87}, {"atoms": "Si2–F13", "group": "F", "length_ang": 1.743, "bond_order": 0.44, "charge": -0.62, "hydrogen_bonds_accepted": 1, "angle_from_the_leaving_atom": 174}], "other_changing_bonds": [{"atoms": "H3–H42", "length_ang": 1.068, "bond_order": 0.32}, {"atoms": "O16–H42", "length_ang": 1.168, "bond_order": 0.48}]}, "the products' complex"], "barrier_at_25_C_kJ_per_mol": {"ωB97M-V": 76.3, "PBE0-D3(BJ)": 74.4, "r²SCAN-D4": 66.4, "LC-ωPBE-D3(BJ)": 80.1, "ωB97M-V in C-PCM": 95.4}}, "net_reaction": {"about": "That bond's reaction with the neutral reagent, between separate molecules in the continuum with no explicit water, each at 1 mol/L but for water, which is pure. Against eight measured equilibria, ωB97M-V's net reactions are 28 kJ/mol (109%) too favourable for the four in which HF replaces a borate's OH, and 6 (47%) off on average for the rest. Against the NBS tables (Wagman et al., J. Phys. Chem. Ref. Data 11, Suppl. 2, 1982), ωB97M-V in SMD hydrates a lone HF 14 kJ/mol (43%) too weakly, and a water 4 kJ/mol (16%) too strongly, which by itself makes the side with HF too high.", "smiles": "F + O[SiH]1[SiH]2[SiH2][SiH]3[SiH2][SiH]([SiH2]2)[SiH2][SiH]1[SiH2]3 >> O[Si]1(F)[SiH]2[SiH2][SiH]3[SiH2][SiH]([SiH2]2)[SiH2][SiH]1[SiH2]3 + [H][H]", "free_energy_at_25_C_kJ_per_mol": {"ωB97M-V": -106.8, "PBE0-D3(BJ)": -96.6, "r²SCAN-D4": -112.7, "LC-ωPBE-D3(BJ)": -101.0, "CCSD(T)": -103.1, "ωB97M-V in C-PCM": -111.4}, "energy_without_thermal_terms_by_ωB97M-V_kJ_per_mol": -104.2}, "other_saddles_or_held_points": {"about": "These are the structures' own B3LYP-D4 energies, with no thermal terms, above the reactants' complex. None is on the paths above.", "list": [{"between": ["the reactants' complex", "intermediate 2"], "is_a_saddle": true, "energy_kJ_per_mol": 62.3, "changing_bonds_ang": ["Si–F 1.92", "F–H 1.61", "O–H 1.19", "O–H 1.23"]}, {"between": ["the reactants' complex", "the products' complex"], "is_a_saddle": true, "energy_kJ_per_mol": 91.5, "changing_bonds_ang": ["Si–H 1.72", "Si–F 1.79", "H–H 1.00", "O–H 1.60", "O–H 1.24"]}]}, "starts_in_the_search": 9756, "series": ["Si–H on cages cut from silicon, in which what changes is the site", "Si(OH)–H on an edge of a ten-atom cage cut from silicon and capped with H, as on a (100) face with each etchant"], "structures_ang": {"the separate cluster": ["O -1.976 -3.058 0.695", "Si -0.884 -2.355 -0.363", "Si 1.015 -1.841 0.912", "Si 2.613 -0.806 -0.463", "Si 1.733 1.164 -1.385", "Si 1.101 2.618 0.346", "Si -0.516 1.591 1.704", "Si 0.389 -0.368 2.629", "Si -2.395 1.059 0.401", "Si -1.772 -0.402 -1.326", "Si -0.151 0.630 -2.676", "H -2.850 -3.300 0.350", "H -0.534 -3.320 -1.445", "H 1.585 -3.091 1.494", "H 3.022 -1.736 -1.552", "H 3.824 -0.490 0.345", "H 2.763 1.818 -2.243", "H 0.550 3.876 -0.231", "H 2.293 2.974 1.164", "H -0.912 2.523 2.800", "H 1.577 -0.027 3.460", "H -0.615 -1.022 3.514", "H -2.979 2.306 -0.166", "H -3.434 0.418 1.254", "H -2.968 -0.747 -2.151", "H -0.719 1.867 -3.280", "H 0.240 -0.282 -3.787"], "the reactants' complex": ["O 0.797 1.689 -1.403", "Si 0.159 0.137 -1.544", "H 0.770 -0.383 -2.794", "Si -2.181 0.141 -1.747", "Si -2.858 -2.072 -2.163", "Si -2.220 -3.466 -0.385", "Si -3.210 -2.698 1.600", "Si -2.524 -0.493 2.028", "Si -3.188 0.877 0.242", "Si -0.187 -0.439 2.247", "Si 0.815 -1.208 0.269", "Si 0.115 -3.412 -0.143", "F 4.128 2.913 0.653", "O 2.298 3.075 2.147", "O 0.085 3.307 0.625", "O 4.214 -0.380 -1.947", "O 3.343 1.999 -1.604", "H 0.483 2.274 -0.661", "H -2.587 1.018 -2.884", "H -4.338 -2.111 -2.326", "H -2.245 -2.555 -3.432", "H -2.663 -4.862 -0.665", "H -2.813 -3.579 2.733", "H -4.694 -2.748 1.478", "H -3.155 -0.006 3.289", "H -4.669 0.837 0.097", "H -2.798 2.289 0.519", "H 0.227 -1.305 3.387", "H 0.264 0.948 2.544", "H 2.302 -1.163 0.399", "H 0.767 -3.924 -1.380", "H 0.524 -4.289 0.989", "H -0.079 4.216 0.322", "H 1.456 3.163 1.621", "H 2.200 2.261 2.668", "H 3.302 2.971 1.336", "H 5.181 -0.442 -2.025", "H -0.729 3.042 1.084", "H 3.984 -0.937 -1.185", "H 3.728 1.051 -1.729", "H 3.671 2.356 -0.721", "H 2.325 1.907 -1.539"], "saddle 1": ["O -2.232 0.202 -0.759", "Si -1.012 -0.737 0.215", "H -1.756 -2.010 0.282", "Si 0.808 -0.493 -1.247", "Si 2.840 -0.749 -0.108", "Si 2.913 0.725 1.717", "Si 2.797 2.914 0.871", "Si 0.771 3.223 -0.279", "Si 0.706 1.705 -2.072", "Si -0.999 2.884 1.230", "Si -0.908 0.691 2.071", "Si 1.125 0.443 3.212", "F 0.383 -2.059 1.461", "O -4.455 0.883 0.316", "O -2.583 -0.402 -3.224", "O -0.494 -4.263 -1.747", "O 0.840 -4.154 0.508", "H -2.387 -0.048 -1.740", "H 0.703 -1.464 -2.376", "H 3.072 -2.158 0.306", "H 3.943 -0.374 -1.040", "H 4.205 0.552 2.445", "H 2.893 3.895 1.989", "H 3.940 3.163 -0.052", "H 0.710 4.617 -0.810", "H -0.523 1.908 -2.888", "H 1.880 1.962 -2.954", "H -2.307 3.145 0.568", "H -0.858 3.857 2.350", "H -2.065 0.445 2.980", "H 1.209 -0.847 3.945", "H 1.217 1.535 4.226", "H 0.612 -3.083 1.000", "H -3.128 0.459 -0.332", "H -4.726 0.278 1.025", "H -4.353 1.747 0.748", "H 0.360 -4.214 -0.380", "H -1.968 0.116 -3.770", "H -0.148 -3.632 -2.399", "H -0.455 -5.127 -2.190", "H -2.360 -1.330 -3.408", "H 1.791 -4.205 0.312"], "intermediate 1": ["O 2.443 0.492 0.889", "Si 0.726 -0.952 0.749", "H 1.188 -1.273 2.114", "Si -0.601 0.930 0.264", "Si 0.587 2.553 -0.943", "Si 1.541 1.585 -2.856", "Si -0.208 0.784 -4.206", "Si -1.435 -0.846 -3.041", "Si -2.338 0.149 -1.113", "Si 0.012 -2.625 -2.526", "Si 1.758 -1.852 -1.158", "Si 2.953 -0.220 -2.346", "F -0.597 -2.114 0.805", "O 1.816 2.042 2.947", "O -2.471 0.098 3.648", "O 0.248 0.384 4.461", "O -2.675 -2.011 2.295", "H 3.293 0.064 1.081", "H -1.176 1.531 1.500", "H -0.373 3.603 -1.391", "H 1.616 3.223 -0.105", "H 2.308 2.620 -3.611", "H -1.104 1.910 -4.592", "H 0.347 0.196 -5.458", "H -2.543 -1.344 -3.909", "H -3.205 1.287 -1.531", "H -3.199 -0.822 -0.382", "H 0.565 -3.164 -3.801", "H -0.735 -3.727 -1.860", "H 2.654 -2.987 -0.787", "H 3.430 -0.813 -3.629", "H 4.153 0.233 -1.594", "H -1.858 -2.080 1.709", "H 1.303 2.815 2.663", "H 2.273 1.105 1.664", "H 1.193 1.499 3.495", "H -2.706 0.881 3.120", "H -3.073 0.105 4.412", "H 0.635 -0.490 4.296", "H -0.684 0.297 4.172", "H -2.612 -1.122 2.852", "H -3.449 -1.943 1.703"], "saddle 2": ["O 0.440 2.694 -1.636", "Si -0.558 1.403 -1.108", "H 0.720 1.200 0.133", "Si -0.100 -0.804 -1.766", "Si -2.151 -1.784 -2.359", "Si -3.627 -1.647 -0.532", "Si -2.685 -2.789 1.293", "Si -0.636 -1.806 1.893", "Si 0.786 -2.010 0.036", "Si -1.076 0.411 2.532", "Si -2.005 1.586 0.731", "Si -4.035 0.576 0.119", "F -1.725 1.749 -2.311", "O 3.932 0.453 -1.372", "O 2.889 2.689 -2.120", "O 2.793 1.311 0.946", "O 2.938 -0.260 3.061", "H 0.040 3.213 -2.354", "H 0.846 -0.831 -2.922", "H -1.979 -3.221 -2.716", "H -2.743 -1.097 -3.541", "H -4.921 -2.300 -0.895", "H -3.626 -2.748 2.448", "H -2.471 -4.221 0.937", "H -0.053 -2.549 3.050", "H 0.861 -3.458 -0.314", "H 2.166 -1.562 0.361", "H -2.038 0.366 3.671", "H 0.160 1.080 3.024", "H -2.228 3.015 1.104", "H -4.676 1.325 -0.997", "H -4.998 0.559 1.258", "H 4.886 0.354 -1.531", "H 1.862 2.674 -1.874", "H 3.319 3.380 -1.584", "H 3.514 -0.341 -1.746", "H 3.316 1.794 -1.870", "H 3.332 0.905 0.220", "H 2.835 0.688 1.738", "H 2.196 -0.072 3.658", "H 2.830 -1.195 2.823", "H 1.668 1.268 0.512"], "the products' complex": ["O 0.654 1.920 -1.556", "Si -0.832 1.214 -1.465", "H 2.665 -0.798 3.047", "Si -0.744 -1.096 -1.898", "Si -2.947 -1.909 -1.875", "Si -3.942 -1.438 0.200", "Si -2.696 -2.477 1.898", "Si -0.498 -1.653 1.897", "Si 0.501 -2.099 -0.179", "Si -0.543 0.662 2.283", "Si -1.799 1.729 0.610", "Si -3.988 0.878 0.589", "F -1.760 1.899 -2.634", "O 2.558 0.823 -3.070", "O 2.062 3.180 0.372", "O 3.599 1.331 1.062", "O 4.184 0.021 -1.002", "H 1.482 2.784 -0.327", "H -0.098 -1.330 -3.222", "H -2.942 -3.381 -2.101", "H -3.726 -1.275 -2.974", "H -5.338 -1.964 0.206", "H -3.329 -2.213 3.220", "H -2.681 -3.951 1.681", "H 0.287 -2.318 2.977", "H 0.551 -3.571 -0.403", "H 1.896 -1.583 -0.199", "H -1.164 0.934 3.609", "H 0.842 1.204 2.301", "H -1.801 3.207 0.810", "H -4.780 1.561 -0.471", "H -4.641 1.147 1.900", "H 2.988 1.425 -3.700", "H 1.465 3.444 1.091", "H 1.348 1.542 -2.166", "H 2.223 0.087 -3.609", "H 2.929 2.108 0.806", "H 3.156 0.741 1.700", "H 3.820 0.768 0.202", "H 4.008 -0.923 -0.857", "H 3.610 0.279 -1.764", "H 3.418 -0.906 3.010"], "saddle 3": ["O 0.236 2.009 -1.695", "Si 0.689 0.296 -1.612", "H 1.340 -0.358 -2.783", "Si -1.532 -0.363 -2.443", "Si -1.767 -2.687 -2.677", "Si -1.650 -3.703 -0.569", "Si -3.345 -2.881 0.832", "Si -3.208 -0.541 0.967", "Si -3.390 0.349 -1.194", "Si -1.106 0.053 1.823", "Si 0.646 -0.771 0.493", "Si 0.422 -3.105 0.344", "F 2.326 1.004 -1.235", "O 3.591 1.915 0.766", "O 1.685 3.299 1.887", "O 4.568 0.073 2.233", "O 1.354 3.914 -0.720", "H -0.693 2.243 -1.849", "H -1.734 0.193 -3.825", "H -3.055 -3.037 -3.342", "H -0.674 -3.244 -3.528", "H -1.755 -5.189 -0.674", "H -3.215 -3.485 2.189", "H -4.680 -3.272 0.296", "H -4.283 -0.029 1.867", "H -4.694 -0.056 -1.797", "H -3.405 1.839 -1.094", "H -0.955 -0.483 3.206", "H -0.999 1.539 1.919", "H 1.905 -0.525 1.256", "H 1.524 -3.669 -0.488", "H 0.568 -3.675 1.714", "H 1.913 3.985 2.537", "H 2.901 2.419 1.304", "H 3.980 1.151 1.342", "H 3.105 1.523 -0.026", "H 5.432 -0.241 1.916", "H 0.948 2.797 2.275", "H 3.993 -0.710 2.219", "H 0.816 4.708 -0.879", "H 0.793 2.920 -1.223", "H 1.406 3.793 0.266"], "intermediate 2": ["O 0.299 1.998 -1.744", "Si 0.710 0.315 -1.633", "H 1.357 -0.362 -2.792", "Si -1.522 -0.374 -2.445", "Si -1.788 -2.696 -2.668", "Si -1.649 -3.697 -0.554", "Si -3.334 -2.867 0.854", "Si -3.197 -0.525 0.968", "Si -3.381 0.348 -1.200", "Si -1.091 0.067 1.813", "Si 0.658 -0.750 0.474", "Si 0.431 -3.085 0.332", "F 2.391 0.973 -1.241", "O 3.585 1.895 0.769", "O 1.609 3.266 1.850", "O 4.561 0.046 2.226", "O 1.328 3.948 -0.651", "H -0.623 2.214 -1.949", "H -1.741 0.172 -3.829", "H -3.087 -3.047 -3.314", "H -0.712 -3.271 -3.528", "H -1.751 -5.184 -0.643", "H -3.193 -3.460 2.214", "H -4.672 -3.264 0.332", "H -4.269 -0.006 1.869", "H -4.689 -0.059 -1.792", "H -3.399 1.839 -1.107", "H -0.933 -0.468 3.196", "H -0.988 1.554 1.915", "H 1.912 -0.517 1.251", "H 1.524 -3.651 -0.510", "H 0.595 -3.654 1.702", "H 1.802 3.957 2.505", "H 2.883 2.378 1.300", "H 3.977 1.132 1.343", "H 3.114 1.500 -0.039", "H 5.430 -0.258 1.916", "H 0.852 2.764 2.200", "H 3.988 -0.738 2.187", "H 0.742 4.714 -0.789", "H 0.891 3.085 -1.135", "H 1.377 3.767 0.344"], "saddle 4": ["O 0.967 2.644 -0.612", "Si -0.026 1.299 -0.230", "H 0.764 1.278 1.303", "Si 0.581 -0.964 -0.507", "Si -1.118 -1.999 -1.752", "Si -3.175 -1.732 -0.642", "Si -3.018 -2.759 1.466", "Si -1.317 -1.748 2.733", "Si 0.714 -2.014 1.586", "Si -1.852 0.521 3.024", "Si -2.045 1.572 0.936", "Si -3.734 0.528 -0.314", "F -0.694 1.413 -1.836", "O 4.146 0.652 -0.699", "O 2.747 2.127 -2.385", "O 2.979 1.264 1.613", "O 1.095 0.934 -3.918", "H 1.423 3.048 0.142", "H 1.884 -1.107 -1.222", "H -0.861 -3.460 -1.902", "H -1.195 -1.419 -3.122", "H -4.255 -2.401 -1.427", "H -4.318 -2.641 2.184", "H -2.723 -4.211 1.302", "H -1.231 -2.414 4.067", "H 0.978 -3.471 1.417", "H 1.835 -1.448 2.389", "H -3.142 0.610 3.766", "H -0.813 1.194 3.851", "H -2.356 3.020 1.125", "H -3.907 1.211 -1.626", "H -5.044 0.586 0.396", "H 5.102 0.828 -0.690", "H 2.051 2.441 -1.700", "H 3.345 1.510 -1.862", "H 4.060 -0.302 -0.873", "H 2.195 1.579 -3.066", "H 3.436 1.013 0.749", "H 3.167 0.551 2.250", "H 0.317 1.027 -3.328", "H 1.216 -0.023 -4.030", "H 1.823 1.263 1.442"]}, "run_times": ["search by a learned potential (OrbMol-v2) plus a model of solvation (42 atoms): 1,059 s on 32 vCPUs (Intel Xeon).", "convergence of saddles, with the descents to their ends, by B3LYP-D4 in C-PCM water, in PySCF, 6 runs (42 atoms): 1,629 to 5,825 s each on 32 vCPUs (AMD EPYC, Intel Xeon).", "relaxation of the lowest candidates by B3LYP-D4 in C-PCM water, in PySCF, 5 runs (42 atoms): 511 to 2,770 s each on 32 vCPUs (AMD EPYC, Intel Xeon).", "vibrations by B3LYP-D4 in C-PCM water, in PySCF, 26 runs (27 to 42 atoms): 805 to 3,295 s each on 32 vCPUs (AMD EPYC, Intel Xeon).", "def2-TZVPD single points in PySCF, in four functionals in SMD water, and in ωB97M-V also in C-PCM and a vacuum, 11 runs (42 atoms): 1,096 to 1,735 s each on 16 vCPUs (AMD EPYC, Intel Xeon).", "search by a learned potential (OrbMol-v2) plus a model of solvation, 3 runs (15 to 27 atoms): 46 to 392 s each on 16 vCPUs (AMD EPYC, Intel Xeon).", "relaxation of the lowest candidates by B3LYP-D4 in C-PCM water, in PySCF, 2 runs (27 atoms): 231 to 264 s each on 16 vCPUs (AMD EPYC).", "relaxation of the lowest candidates by B3LYP-D4 in C-PCM water, in PySCF, 3 runs (2 to 15 atoms): 12 to 165 s each on 4 vCPUs (AMD EPYC, Intel Xeon).", "vibrations by B3LYP-D4 in C-PCM water, in PySCF, 3 runs (2 to 15 atoms): 4 to 311 s each on 4 vCPUs (AMD EPYC).", "search by a learned potential (OrbMol-v2) plus a model of solvation, 2 runs (2 atoms): 11 to 13 s each on 4 vCPUs (AMD EPYC).", "def2-TZVPD single points in PySCF, in four functionals in SMD water, and in ωB97M-V also in C-PCM and a vacuum, 2 runs (27 atoms): 542 to 688 s each on 8 vCPUs (AMD EPYC).", "def2-TZVPD single points in PySCF, in four functionals in SMD water, and in ωB97M-V also in C-PCM and a vacuum, 3 runs (2 to 15 atoms): 5 to 170 s each on 4 vCPUs (AMD EPYC)."]}